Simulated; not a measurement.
{"formula": "Mn3IrN", "space_group": "Pm-3m", "property": "relaxed structure and formation energy", "method": {"name": "r²SCAN", "program": "dft", "known_error": "On magnetic metals in our tests, it missed measured formation enthalpies by 0.08 eV per atom and volumes by 2% on average."}, "notes": ["A learned potential took the relaxation's first steps, and DFT finished it. No distortion of lower symmetry was looked for, except any that an order of spins or orbitals brings, so the crystal may be unstable against one.", "The values with spin–orbit coupling rest on a further run, with no atom moved and the spins started along c. All the others leave it out.", "The hull is built from a list of measured and predicted phases of these elements, in the same method. Most of those were relaxed by a learned potential and then loosely by DFT, which in a few left the potential's cell as it was.", "In our tests the cohesive energies of 22 transition metals missed by 0.4 eV per atom on average, and a compound carries its elements' errors in proportion.", "The states at the Fermi level are averaged over about 0.1 eV.", "The formation energy is relative to antiferromagnetic δ-Mn (lower in r²SCAN than its usual form), fcc Ir and N₂ molecules.", "Our list of phases has no other structure of this formula, so none was compared.", "r²SCAN can give a metal moments that are too large, or that the real one lacks, and can choose the wrong order.", "r²SCAN's large moments on Mn made several metals' volumes over 5% too large in our tests."], "values": {"formation_energy_eV_per_atom": -0.507, "energy_above_hull_meV_per_atom": 2, "cohesive_energy_eV_per_atom": 4.83, "band_gap_eV": 0.0, "states_at_fermi_level_per_eV_per_atom": 0.31, "unenhanced_sommerfeld_coefficient_mJ_per_K2_per_mol_of_atoms": 0.74, "density_g_per_cm3": 10.15, "volume_Å3_per_atom": 12.14, "magnetic_order": "antiferromagnetic", "kind_of_order_is_decided_in_this_method": true, "net_moment_μB_per_formula_unit": 0.0, "formation_energy_with_spin_orbit_eV_per_atom": -0.502, "band_gap_with_spin_orbit_eV": 0.0, "states_at_fermi_level_with_spin_orbit_per_eV_per_atom": 0.32, "dimensions_of_bonding": 3, "is_polar": false, "nearest_neighbours_Å": {"Mn–N": 1.96, "Mn–Ir": 2.78}, "neighbours": {"Mn": "2 N at 1.96 Å (180° apart), 8 Mn at 2.78 Å and 4 Ir at 2.78 Å", "Ir": "12 Mn at 2.78 Å [cuboctahedron]", "N": "6 Mn at 1.96 Å [NMn₆ octahedron]"}, "shortest_distances_of_other_pairs_Å": {"Ir–Ir": 3.93}, "lowest_mixture_of_other_formulas": [{"formula": "Mn3N2", "space_group": "I4/mmm", "share_of_atoms": 0.5, "formation_energy_eV_per_atom": -0.585, "structure_is_from": "the Materials Project"}, {"formula": "Mn2Ir", "space_group": "Cmcm", "share_of_atoms": 0.3, "formation_energy_eV_per_atom": -0.408, "structure_is_from": "Alexandria"}, {"formula": "MnIr", "space_group": "P4/mmm", "share_of_atoms": 0.2, "formation_energy_eV_per_atom": -0.471, "structure_is_by_analogy": true}], "energy_above_that_mixture_meV_per_atom": 2}, "measured": ["Measured at an unlisted temperature: a = 3.913 Å (Comptes Rendus Hebdomadaires des Seances de l'Academie des Sciences, Serie C, Sciences Chimiques 274, 2168, 1972; COD 1009040). The relaxed volume is 1.3% larger.", "Measured: volume 11.98 Å³/atom (diffraction)."], "structure": {"cell": {"a": 3.93}, "sites": [["Mn", "3c", 0, 0.5, 0.5], ["Ir", "1a", 0, 0, 0], ["N", "1b", 0.5, 0.5, 0.5]], "relaxed_in": "r²SCAN", "before_relaxation": {"source": "a measured one from the Crystallography Open Database", "space_group": "Pm-3m", "cell": {"a": 3.913}, "sites": [["Mn", "3c", 0, 0.5, 0.5], ["Ir", "1a", 0, 0, 0], ["N", "1b", 0.5, 0.5, 0.5]]}}, "notes_on_the_results": {"notes": ["The relaxed crystal is itself among the listed phases, one from the Materials Project, and the Materials Project or the COD lists a sample in its space group.", "In its magnetic order, a distortion strains the crystal by up to 1.2% and shifts atoms by up to 0.05 Å, which is averaged out in the structure that is given. Before that averaging, 2/3 of Mn has 2 N at 1.98 Å and 1/3 has 2 N at 1.94 Å."]}, "run_times": {"relaxation_and_ground_state": ["r²SCAN single point, 9 runs (spin-polarised): from 6 s (5 atoms, 256 k-points) to 97 s (10 atoms, 432 k-points, light settings) on 4 vCPUs, summing to 3.9 min.", "r²SCAN single point, 2 runs (10 atoms, 810 k-points, spin-polarised): 13 to 35 s each on 16 vCPUs (AMD EPYC).", "r²SCAN relaxation (5 atoms, 686 k-points, spin-polarised, 8 steps): 44 s on 4 vCPUs (AMD EPYC).", "r²SCAN relaxation, 3 runs (10 atoms, spin-polarised): from 35 s (7×7×7 k-mesh, 7 steps) to 2.7 min (294 k-points, 9 steps) on 16 vCPUs, summing to 4.3 min.", "r²SCAN single point with band energies (10 atoms, 810 k-points, bands at 186 k-points, spin-polarised): 63 s on 16 vCPUs (AMD EPYC).", "r²SCAN single point with density of states (10 atoms, 144 k-points, 1,152-point k-mesh for the density of states, spin-polarised): 23 s on 16 vCPUs (AMD EPYC).", "r²SCAN+SOC single point with density of states (10 atoms, 144 k-points, 1,152-point k-mesh for the density of states): 1.8 min on 16 vCPUs (AMD EPYC).", "Together these used 2.5 vCPU-hours."]}}